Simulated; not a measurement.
{"formula": "Tm3Mn3Ga2Si", "space_group": "P-62m", "property": "altermagnetism and spin splitting", "method": {"name": "r²SCAN", "program": "our DFT code", "known_error": "Its classing of a given order agreed with a second analysis for all 137 antiferromagnets in our tests, so it is as sure as the calculated order and structure."}, "notes": ["The class leaves out the moments of the 4f electrons that are held in the core, and so holds only while those have no order of their own.", "The remaining notes are on the crystal's structure and ground state.", "Tm is calculated as trivalent, with its 4f electrons held in the core, so their moment and levels are left out. Its PAW file is pslibrary's, regenerated with an added f projector that was set by agreement with VASP.", "r²SCAN can give a metal moments that are too large, or that the real one lacks, and can choose the wrong order.", "r²SCAN's large moments on Mn made several metals' volumes over 5% too large in our tests."], "caution": "The crystal's structure or ground state is in some doubt; see the notes after the results.", "values": {"is_altermagnet_without_4f_moments": false, "largest_spin_moment_within_a_sphere_without_4f_moments_μB": 3.79}, "structure": {"cell": {"a": 6.989, "c": 4.079}, "sites": [["Tm", "3f", 0.4168, 0, 0], ["Mn", "3g", 0.7687, 0, 0.5], ["Ga", "2d", "1/3", "2/3", 0.5], ["Si", "1a", 0, 0, 0]], "relaxed_in": "r²SCAN", "starting_structure": "a calculated one from the Materials Project"}, "ground_state": {"method": "r²SCAN", "program": "our DFT code", "energy_above_hull_meV_per_atom": 8, "magnetic_order_without_4f_moments": "antiferromagnetic"}, "notes_on_the_results": {"notes": ["In the calculated order, spins are opposed in 2/3 of the Mn–Mn pairs at 2.80 Å. The real crystal's pattern can be another.", "It isn't an altermagnet, since a translation takes one spin's atoms to the other's, which makes the two spins' bands the same at every k-point. None of the orders that were searched is one.", "The remaining notes are on the crystal's structure and ground state.", "A non-collinear magnetic order, of which none was calculated, is likely to be lower.", "In its magnetic order, a distortion strains the crystal by up to 0.5% and shifts atoms by up to 0.03 Å, which is averaged out in the structure that is given."]}}